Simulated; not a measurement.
{"material": "amorphous Hf₀.₅Mg₀.₅O₁.₂₉N₀.₁₄ on GaN", "family": "amorphous insulators on GaN and silicon carbide", "design": {"channel": "GaN", "host": "Mg", "guest": "Hf", "share": 0.5, "nitrogen": 0.1}, "what": "one periodic stack of partly crystallised Hf₀.₅Mg₀.₅O₁.₂₉N₀.₁₄ and GaN(0001), with two interfaces", "formula": "Ga120Hf24Mg24H18N128O69", "method": "Quenched from the melt with the learned potential PET-MAD, and partly relaxed in r²SCAN with the channel's inner planes held. The barriers use this stack's line-up, HSE06 edges for the channel, and dielectric-dependent PBE0 edges for the vibrating glass. The channel is two mirrored halves, whose backs are capped with hydrogen and face each other across a gap.", "check_against_measurements": {"summary": "Barriers for holes were compared with 18 photoemission values from three groups, mostly of simple oxides on GaN. A change of insulator within one group's values was 0.63 eV off, against 1.03 eV for predicting no change, but among the metal oxides alone it was hardly better than predicting no change. Barriers for electrons failed the same check (1.6 eV off, no better than no change), and oxynitrides, the interface's own dipole and the other properties are unchecked.", "properties": {"barrier for holes": {"bar": "missed, with an error in a change of 0.63 eV, where 0.5 was allowed and predicting no change gives 1.03", "least_change_taken_as_resolved": "0.65 eV"}}, "failed": {"barrier for electrons": "an error in a change of 1.63 eV, against a bar of 0.50 and 1.60 for predicting no change"}}, "known_limit": "Against 12 measured cases on GaN and SiC, ten of this method's conduction edges were within about 0.8 eV, as often high as low. MgO's was about 3 eV too low, and that of an oxide of Al and Ti 1.5 eV too high. So a change in the barrier for electrons between insulators was no better than predicting none.", "caveats": ["By our own rule, a cell is partly crystallised if its cations' strongest Bragg peak is over half a perfect crystal's. Glassy ones have 0.15 to 0.4 of it, and some lie between.", "The hybrid's gaps of these glasses can miss those of real films by about 2 eV either way. Silica's is 9.9 eV against a measured 8.9 (Afanas'ev and Stesmans, 2000), and MgO's barriers on GaN are 2.3 eV for holes and 0.1 for electrons, against a measured 1.2 and 2.8 (Supardan and colleagues, 2019)."], "why_null": "On GaN, this method put the conduction edge about 3 eV too low for MgO, and 1.5 eV too high for an oxide of Al and Ti, so it gives no barrier for electrons for insulators like those.", "against_photoemission": "This very pair wasn't compared. In the check's HfO₂ on GaN, the barrier for holes is 0.31 eV above the median of 2 series of measurements (whose values span 1.3 eV). In the check's MgO on GaN, the insulator's conduction edge over the channel's valence edge is 2.91 eV below one group's measured value, and the barrier for holes is 1.12 eV above one group's measured value. Nitrogen moves the valence edge, and this design may miss by another amount.", "quench_ps": 14.4, "partly_crystallised": true, "strongest_bragg_peak_of_the_cations": 0.569, "barriers_ev": {"electrons": null, "holes": 0.677}, "r2scan_gap_at_one_k_point_ev": 2.216, "largest_force_left_ev_angstrom": 0.054, "structure_from_learned_potential": {"lattice_angstrom": [[9.567, 5.524, 0.0], [-9.567, 5.524, 0.0], [0.0, 0.0, 44.303]], "sites_fractional": [["Ga", 0.9924, 0.4963, 0.6312], ["Ga", 0.1616, 0.8297, 0.6324], ["Ga", 0.9956, 0.9986, 0.6339], ["Ga", 0.1604, 0.3283, 0.6319], ["Ga", 0.3275, 0.6617, 0.6332], ["Ga", 0.3236, 0.1608, 0.6333], ["Ga", 0.4957, 0.497, 0.6327], ["Ga", 0.6598, 0.8293, 0.6324], ["Ga", 0.4923, 0.9943, 0.634], ["Ga", 0.6591, 0.3287, 0.6334], ["Ga", 0.8265, 0.6625, 0.6327], ["Ga", 0.8243, 0.1615, 0.6323], ["N", 0.1608, 0.6618, 0.6184], ["N", 0.328, 0.9971, 0.6186], ["N", 0.16, 0.1625, 0.6182], ["N", 0.3282, 0.4955, 0.6186], ["N", 0.4937, 0.8291, 0.6186], ["N", 0.4925, 0.3281, 0.6192], ["N", 0.6621, 0.6638, 0.6184], ["N", 0.8282, 0.9963, 0.619], ["N", 0.6586, 0.1625, 0.6189], ["N", 0.8256, 0.496, 0.6186], ["N", 0.9933, 0.8303, 0.6192], ["N", 0.9931, 0.3292, 0.6185], ["Ga", 0.1665, 0.6664, 0.5744], ["Ga", 0.3332, 0.9999, 0.5747], ["Ga", 0.166, 0.1659, 0.5744], ["Ga", 0.333, 0.4998, 0.5746], ["Ga", 0.4992, 0.8331, 0.5747], ["Ga", 0.499, 0.3325, 0.5749], ["Ga", 0.6662, 0.6664, 0.5744], ["Ga", 0.8331, 0.9995, 0.5747], ["Ga", 0.6653, 0.166, 0.5748], ["Ga", 0.8321, 0.4995, 0.5744], ["Ga", 0.9993, 0.8332, 0.5749], ["Ga", 0.9993, 0.3327, 0.5743], ["N", 0.0, 0.5, 0.5602], ["N", 0.1667, 0.8333, 0.5602], ["N", 0.0, 0.0, 0.5602], ["N", 0.1667, 0.3333, 0.5602], ["N", 0.3333, 0.6667, 0.5602], ["N", 0.3333, 0.1667, 0.5602], ["N", 0.5, 0.5, 0.5602], ["N", 0.6667, 0.8333, 0.5602], ["N", 0.5, 0.0, 0.5602], ["N", 0.6667, 0.3333, 0.5602], ["N", 0.8333, 0.6667, 0.5602], ["N", 0.8333, 0.1667, 0.5602], ["Ga", 0.0, 0.5, 0.5161], ["Ga", 0.1667, 0.8333, 0.5161], ["Ga", 0.0, 0.0, 0.5161], ["Ga", 0.1667, 0.3333, 0.5161], ["Ga", 0.3333, 0.6667, 0.5161], ["Ga", 0.3333, 0.1667, 0.5161], ["Ga", 0.5, 0.5, 0.5161], ["Ga", 0.6667, 0.8333, 0.5161], ["Ga", 0.5, 0.0, 0.5161], ["Ga", 0.6667, 0.3333, 0.5161], ["Ga", 0.8333, 0.6667, 0.5161], ["Ga", 0.8333, 0.1667, 0.5161], ["N", 0.1667, 0.6667, 0.5016], ["N", 0.3333, 1.0, 0.5016], ["N", 0.1667, 0.1667, 0.5016], ["N", 0.3333, 0.5, 0.5016], ["N", 0.5, 0.8333, 0.5016], ["N", 0.5, 0.3333, 0.5016], ["N", 0.6667, 0.6667, 0.5016], ["N", 0.8333, 1.0, 0.5016], ["N", 0.6667, 0.1667, 0.5016], ["N", 0.8333, 0.5, 0.5016], ["N", 0.0, 0.8333, 0.5016], ["N", 1.0, 0.3333, 0.5016], ["Ga", 0.1667, 0.6667, 0.4574], ["Ga", 0.3333, 1.0, 0.4574], ["Ga", 0.1667, 0.1667, 0.4574], ["Ga", 0.3333, 0.5, 0.4574], ["Ga", 0.5, 0.8333, 0.4574], ["Ga", 0.5, 0.3333, 0.4574], ["Ga", 0.6667, 0.6667, 0.4574], ["Ga", 0.8333, 1.0, 0.4574], ["Ga", 0.6667, 0.1667, 0.4574], ["Ga", 0.8333, 0.5, 0.4574], ["Ga", 0.0, 0.8333, 0.4574], ["Ga", 1.0, 0.3333, 0.4574], ["N", 0.0, 0.5, 0.443], ["N", 0.1667, 0.8333, 0.443], ["N", 0.0, 0.0, 0.443], ["N", 0.1667, 0.3333, 0.443], ["N", 0.3333, 0.6667, 0.443], ["N", 0.3333, 0.1667, 0.443], ["N", 0.5, 0.5, 0.443], ["N", 0.6667, 0.8333, 0.443], ["N", 0.5, 0.0, 0.443], ["N", 0.6667, 0.3333, 0.443], ["N", 0.8333, 0.6667, 0.443], ["N", 0.8333, 0.1667, 0.443], ["Ga", 0.0, 0.5, 0.3988], ["Ga", 0.1667, 0.8333, 0.3988], ["Ga", 0.0, 0.0, 0.3988], ["Ga", 0.1667, 0.3333, 0.3988], ["Ga", 0.3333, 0.6667, 0.3988], ["Ga", 0.3333, 0.1667, 0.3988], ["Ga", 0.5, 0.5, 0.3988], ["Ga", 0.6667, 0.8333, 0.3988], ["Ga", 0.5, 0.0, 0.3988], ["Ga", 0.6667, 0.3333, 0.3988], ["Ga", 0.8333, 0.6667, 0.3988], ["Ga", 0.8333, 0.1667, 0.3988], ["N", 0.1667, 0.6667, 0.3844], ["N", 0.3333, 1.0, 0.3844], ["N", 0.1667, 0.1667, 0.3844], ["N", 0.3333, 0.5, 0.3844], ["N", 0.5, 0.8333, 0.3844], ["N", 0.5, 0.3333, 0.3844], ["N", 0.6667, 0.6667, 0.3844], ["N", 0.8333, 1.0, 0.3844], ["N", 0.6667, 0.1667, 0.3844], ["N", 0.8333, 0.5, 0.3844], ["N", 0.0, 0.8333, 0.3844], ["N", 1.0, 0.3333, 0.3844], ["H", 0.3333, 1.0, 0.3614], ["H", 0.1667, 0.1667, 0.3614], ["H", 0.3333, 0.5, 0.3614], ["H", 0.5, 0.8333, 0.3614], ["H", 0.6667, 0.6667, 0.3614], ["H", 0.6667, 0.1667, 0.3614], ["H", 0.8333, 0.5, 0.3614], ["H", 0.0, 0.8333, 0.3614], ["H", 1.0, 0.3333, 0.3614], ["Ga", 0.008, 0.505, 0.9998], ["Ga", 0.1738, 0.8372, 0.9995], ["Ga", 0.0102, 0.0054, 0.0001], ["Ga", 0.1735, 0.3381, 0.0008], ["Ga", 0.3406, 0.6692, 0.9997], ["Ga", 0.342, 0.1701, 0.999], ["Ga", 0.5089, 0.5047, 0.0002], ["Ga", 0.6752, 0.8359, 0.0017], ["Ga", 0.5073, 0.004, 0.0002], ["Ga", 0.6712, 0.3372, 0.0015], ["Ga", 0.8424, 0.6705, 0.9999], ["Ga", 0.843, 0.1693, 0.0014], ["N", 0.1745, 0.671, 0.0138], ["N", 0.3405, 0.0029, 0.0139], ["N", 0.1762, 0.1722, 0.0144], ["N", 0.3398, 0.5045, 0.0145], ["N", 0.5061, 0.8368, 0.0139], ["N", 0.5052, 0.3355, 0.0151], ["N", 0.6745, 0.6704, 0.0154], ["N", 0.8414, 0.0031, 0.015], ["N", 0.6736, 0.1692, 0.014], ["N", 0.84, 0.5012, 0.0148], ["N", 0.0096, 0.8384, 0.0146], ["N", 0.0067, 0.3375, 0.0146], ["Ga", 0.1676, 0.6674, 0.0583], ["Ga", 0.3339, 0.0004, 0.0584], ["Ga", 0.168, 0.1673, 0.0585], ["Ga", 0.3344, 0.5007, 0.0586], ["Ga", 0.5005, 0.8336, 0.0586], ["Ga", 0.5002, 0.3334, 0.0588], ["Ga", 0.6677, 0.6667, 0.0589], ["Ga", 0.8347, 0.0003, 0.059], ["Ga", 0.6674, 0.167, 0.0587], ["Ga", 0.8343, 0.5004, 0.0587], ["Ga", 0.0011, 0.8339, 0.0585], ["Ga", 0.0011, 0.3343, 0.0588], ["N", 0.0, 0.5, 0.0731], ["N", 0.1667, 0.8333, 0.0731], ["N", 0.0, 0.0, 0.0731], ["N", 0.1667, 0.3333, 0.0731], ["N", 0.3333, 0.6667, 0.0731], ["N", 0.3333, 0.1667, 0.0731], ["N", 0.5, 0.5, 0.0731], ["N", 0.6667, 0.8333, 0.0731], ["N", 0.5, 0.0, 0.0731], ["N", 0.6667, 0.3333, 0.0731], ["N", 0.8333, 0.6667, 0.0731], ["N", 0.8333, 0.1667, 0.0731], ["Ga", 0.0, 0.5, 0.1172], ["Ga", 0.1667, 0.8333, 0.1172], ["Ga", 0.0, 0.0, 0.1172], ["Ga", 0.1667, 0.3333, 0.1172], ["Ga", 0.3333, 0.6667, 0.1172], ["Ga", 0.3333, 0.1667, 0.1172], ["Ga", 0.5, 0.5, 0.1172], ["Ga", 0.6667, 0.8333, 0.1172], ["Ga", 0.5, 0.0, 0.1172], ["Ga", 0.6667, 0.3333, 0.1172], ["Ga", 0.8333, 0.6667, 0.1172], ["Ga", 0.8333, 0.1667, 0.1172], ["N", 0.1667, 0.6667, 0.1317], ["N", 0.3333, 1.0, 0.1317], ["N", 0.1667, 0.1667, 0.1317], ["N", 0.3333, 0.5, 0.1317], ["N", 0.5, 0.8333, 0.1317], ["N", 0.5, 0.3333, 0.1317], ["N", 0.6667, 0.6667, 0.1317], ["N", 0.8333, 1.0, 0.1317], ["N", 0.6667, 0.1667, 0.1317], ["N", 0.8333, 0.5, 0.1317], ["N", 0.0, 0.8333, 0.1317], ["N", 1.0, 0.3333, 0.1317], ["Ga", 0.1667, 0.6667, 0.1759], ["Ga", 0.3333, 1.0, 0.1759], ["Ga", 0.1667, 0.1667, 0.1759], ["Ga", 0.3333, 0.5, 0.1759], ["Ga", 0.5, 0.8333, 0.1759], ["Ga", 0.5, 0.3333, 0.1759], ["Ga", 0.6667, 0.6667, 0.1759], ["Ga", 0.8333, 1.0, 0.1759], ["Ga", 0.6667, 0.1667, 0.1759], ["Ga", 0.8333, 0.5, 0.1759], ["Ga", 0.0, 0.8333, 0.1759], ["Ga", 1.0, 0.3333, 0.1759], ["N", 0.0, 0.5, 0.1903], ["N", 0.1667, 0.8333, 0.1903], ["N", 0.0, 0.0, 0.1903], ["N", 0.1667, 0.3333, 0.1903], ["N", 0.3333, 0.6667, 0.1903], ["N", 0.3333, 0.1667, 0.1903], ["N", 0.5, 0.5, 0.1903], ["N", 0.6667, 0.8333, 0.1903], ["N", 0.5, 0.0, 0.1903], ["N", 0.6667, 0.3333, 0.1903], ["N", 0.8333, 0.6667, 0.1903], ["N", 0.8333, 0.1667, 0.1903], ["Ga", 0.0, 0.5, 0.2345], ["Ga", 0.1667, 0.8333, 0.2345], ["Ga", 0.0, 0.0, 0.2345], ["Ga", 0.1667, 0.3333, 0.2345], ["Ga", 0.3333, 0.6667, 0.2345], ["Ga", 0.3333, 0.1667, 0.2345], ["Ga", 0.5, 0.5, 0.2345], ["Ga", 0.6667, 0.8333, 0.2345], ["Ga", 0.5, 0.0, 0.2345], ["Ga", 0.6667, 0.3333, 0.2345], ["Ga", 0.8333, 0.6667, 0.2345], ["Ga", 0.8333, 0.1667, 0.2345], ["N", 0.1667, 0.6667, 0.2489], ["N", 0.3333, 1.0, 0.2489], ["N", 0.1667, 0.1667, 0.2489], ["N", 0.3333, 0.5, 0.2489], ["N", 0.5, 0.8333, 0.2489], ["N", 0.5, 0.3333, 0.2489], ["N", 0.6667, 0.6667, 0.2489], ["N", 0.8333, 1.0, 0.2489], ["N", 0.6667, 0.1667, 0.2489], ["N", 0.8333, 0.5, 0.2489], ["N", 0.0, 0.8333, 0.2489], ["N", 1.0, 0.3333, 0.2489], ["H", 0.3333, 1.0, 0.272], ["H", 0.1667, 0.1667, 0.272], ["H", 0.3333, 0.5, 0.272], ["H", 0.5, 0.8333, 0.272], ["H", 0.6667, 0.6667, 0.272], ["H", 0.6667, 0.1667, 0.272], ["H", 0.8333, 0.5, 0.272], ["H", 0.0, 0.8333, 0.272], ["H", 1.0, 0.3333, 0.272], ["O", 0.6459, 0.5153, 0.8457], ["Mg", 0.4795, 0.3074, 0.6971], ["O", 0.9889, 0.6457, 0.7214], ["N", 0.6696, 0.6595, 0.9055], ["O", 0.7095, 0.1855, 0.9122], ["Hf", 0.6917, 0.5263, 0.9347], ["O", 0.0218, 0.1314, 0.8606], ["Hf", 0.5127, 0.1815, 0.9294], ["N", 0.1375, 0.953, 0.7273], ["O", 0.0093, 0.8529, 0.9104], ["Hf", 0.8095, 0.4899, 0.7038], ["O", 0.8498, 0.9956, 0.9098], ["O", 0.178, 0.3455, 0.9579], ["N", 0.2679, 0.9361, 0.7862], ["Hf", 0.5117, 0.3439, 0.8177], ["Hf", 0.0888, 0.3018, 0.7639], ["Mg", 0.8256, 0.5573, 0.8633], ["N", 0.3553, 0.1712, 0.9558], ["O", 0.647, 0.9775, 0.7233], ["Hf", 0.3453, 0.8321, 0.8071], ["O", 0.0172, 0.5063, 0.9577], ["N", 0.896, 0.7503, 0.8442], ["Mg", 0.7614, 0.2756, 0.7673], ["Mg", 0.5267, 0.6818, 0.9371], ["O", 0.9562, 0.3658, 0.7763], ["O", 0.1551, 0.8216, 0.6735], ["Hf", 0.8511, 0.3225, 0.8772], ["Mg", 0.9918, 0.8224, 0.6949], ["Hf", 0.3431, 0.3384, 0.9372], ["O", 0.6544, 0.8236, 0.6745], ["Mg", 0.6272, 0.1404, 0.702], ["O", 0.1453, 0.9834, 0.8572], ["Mg", 0.3265, 0.9971, 0.8626], ["O", 0.4682, 0.7815, 0.7824], ["Hf", 0.1559, 0.1416, 0.7074], ["O", 0.3326, 0.3332, 0.7204], ["O", 0.7711, 0.9074, 0.8451], ["O", 0.6559, 0.3328, 0.6755], ["Mg", 0.8572, 0.8424, 0.9389], ["O", 0.5004, 0.5029, 0.6744], ["O", 0.3606, 0.3685, 0.8466], ["O", 0.8061, 0.3178, 0.7223], ["O", 0.6466, 0.4966, 0.7255], ["O", 0.8182, 0.1589, 0.6743], ["O", 0.5277, 0.8519, 0.9086], ["O", 0.6656, 0.3181, 0.7998], ["Mg", 0.3195, 0.9842, 0.6968], ["Mg", 0.1707, 0.5031, 0.9333], ["Hf", 0.1789, 0.3219, 0.8708], ["O", 0.4182, 0.2903, 0.7778], ["Mg", 0.17, 0.0041, 0.9346], ["O", 0.1443, 0.4568, 0.7253], ["Mg", 0.3106, 0.6362, 0.7529], ["O", 0.3061, 0.1514, 0.6753], ["Hf", 0.6218, 0.1521, 0.8283], ["O", 0.5228, 0.6692, 0.8474], ["O", 0.5079, 0.3467, 0.9075], ["O", 0.4966, 0.9449, 0.8422], ["O", 0.0864, 0.2854, 0.8108], ["O", 0.9778, 0.4875, 0.6742], ["O", 0.9618, 0.4947, 0.8505], ["O", 0.5482, 0.5444, 0.7968], ["Hf", 0.6484, 0.6709, 0.7021], ["Hf", 0.9211, 0.1009, 0.8202], ["O", 0.3396, 0.4797, 0.9031], ["O", 0.0192, 0.0159, 0.9586], ["Mg", 0.1549, 0.6583, 0.6935], ["O", 0.8128, 0.1811, 0.8435], ["O", 0.4817, 0.9831, 0.6754], ["O", 0.6706, 0.3329, 0.9581], ["O", 0.3516, 0.6775, 0.9563], ["Hf", 0.9615, 0.9407, 0.7613], ["O", 0.8263, 0.8413, 0.7234], ["Mg", 0.3631, 0.5224, 0.8185], ["O", 0.679, 0.304, 0.8606], ["Mg", 0.0585, 0.4705, 0.8126], ["O", 0.5183, 0.0092, 0.9561], ["N", 0.5136, 0.506, 0.958], ["O", 0.2899, 0.4653, 0.7749], ["Mg", 0.8462, 0.3457, 0.9425], ["N", 0.4855, 0.6413, 0.7276], ["O", 0.647, 0.078, 0.7867], ["Hf", 0.7103, 0.7161, 0.8232], ["O", 0.1481, 0.3218, 0.674], ["O", 0.211, 0.5056, 0.846], ["O", 0.4634, 0.1452, 0.723], ["O", 0.9958, 0.999, 0.6761], ["O", 0.9851, 0.1681, 0.7204], ["Mg", 0.0198, 0.1736, 0.9341], ["O", 0.4365, 0.1501, 0.8343], ["Hf", 0.5181, 0.5237, 0.878], ["Mg", 0.8154, 0.9947, 0.6971], ["Mg", 0.1515, 0.6221, 0.8667], ["O", 0.1929, 0.843, 0.9564], ["O", 0.843, 0.4873, 0.9071], ["O", 0.6836, 0.8494, 0.9592], ["Mg", 0.0131, 0.6731, 0.9335], ["O", 0.7498, 0.8168, 0.7833], ["O", 0.3176, 0.6505, 0.6747], ["O", 0.1855, 0.1994, 0.9078], ["Hf", 0.9827, 0.3239, 0.6975], ["O", 0.1855, 0.6743, 0.9088], ["O", 0.8177, 0.6533, 0.6757], ["Mg", 0.3208, 0.4871, 0.6953], ["O", 0.183, 0.657, 0.7856], ["N", 0.8502, 0.6699, 0.9583], ["O", 0.212, 0.7922, 0.8426], ["Hf", 0.7015, 0.0103, 0.9321], ["O", 0.2918, 0.7801, 0.726], ["O", 0.9783, 0.7747, 0.7781], ["O", 0.3682, 0.0061, 0.906], ["O", 0.8532, 0.1738, 0.9586], ["O", 0.0338, 0.3471, 0.901], ["O", 0.1403, 0.1445, 0.7563], ["Hf", 0.6563, 0.9237, 0.7654], ["Mg", 0.5869, 0.8562, 0.8651], ["Hf", 0.081, 0.8587, 0.8201], ["O", 0.8789, 0.0758, 0.7733], ["Hf", 0.9552, 0.9237, 0.8744], ["O", 0.0191, 0.9948, 0.8067], ["Mg", 0.3306, 0.1097, 0.7582], ["Hf", 0.1407, 0.7877, 0.7528], ["Mg", 0.4738, 0.8195, 0.6988], ["Hf", 0.3444, 0.8327, 0.9306], ["Hf", 0.4623, 0.469, 0.7551]]}, "structure_after_r2scan": {"lattice_angstrom": [[9.567, 5.524, 0.0], [-9.567, 5.524, 0.0], [0.0, 0.0, 44.303]], "sites_fractional": [["Ga", 0.9925, 0.4967, 0.6315], ["Ga", 0.1618, 0.8301, 0.6327], ["Ga", 0.9958, 0.9988, 0.634], ["Ga", 0.1606, 0.3289, 0.6321], ["Ga", 0.3276, 0.662, 0.6333], ["Ga", 0.3238, 0.1611, 0.6335], ["Ga", 0.496, 0.4973, 0.633], ["Ga", 0.6598, 0.8294, 0.6326], ["Ga", 0.4923, 0.9945, 0.6342], ["Ga", 0.6592, 0.329, 0.6336], ["Ga", 0.8267, 0.6629, 0.6329], ["Ga", 0.8246, 0.1619, 0.6325], ["N", 0.1609, 0.6623, 0.6184], ["N", 0.3282, 0.9975, 0.6187], ["N", 0.1602, 0.163, 0.6184], ["N", 0.3285, 0.4958, 0.6187], ["N", 0.4939, 0.8295, 0.6187], ["N", 0.4927, 0.3284, 0.6192], ["N", 0.6623, 0.6641, 0.6185], ["N", 0.8283, 0.9966, 0.6191], ["N", 0.6588, 0.1628, 0.619], ["N", 0.8258, 0.4964, 0.6187], ["N", 0.9935, 0.8306, 0.6192], ["N", 0.9932, 0.3297, 0.6185], ["Ga", 0.1665, 0.6665, 0.5746], ["Ga", 0.3332, 0.0, 0.5749], ["Ga", 0.166, 0.166, 0.5746], ["Ga", 0.333, 0.4998, 0.5748], ["Ga", 0.4992, 0.8332, 0.5749], ["Ga", 0.4989, 0.3325, 0.5751], ["Ga", 0.6663, 0.6665, 0.5746], ["Ga", 0.8331, 0.9995, 0.5749], ["Ga", 0.6653, 0.166, 0.575], ["Ga", 0.8321, 0.4996, 0.5746], ["Ga", 0.9992, 0.8333, 0.575], ["Ga", 0.9993, 0.3328, 0.5745], ["N", 0.0, 0.5, 0.5602], ["N", 0.1667, 0.8333, 0.5602], ["N", 0.0, 0.0, 0.5602], ["N", 0.1667, 0.3333, 0.5602], ["N", 0.3333, 0.6667, 0.5602], ["N", 0.3333, 0.1667, 0.5602], ["N", 0.5, 0.5, 0.5602], ["N", 0.6667, 0.8333, 0.5602], ["N", 0.5, 0.0, 0.5602], ["N", 0.6667, 0.3333, 0.5602], ["N", 0.8333, 0.6667, 0.5602], ["N", 0.8333, 0.1667, 0.5602], ["Ga", 0.0, 0.5, 0.5161], ["Ga", 0.1667, 0.8333, 0.5161], ["Ga", 0.0, 0.0, 0.5161], ["Ga", 0.1667, 0.3333, 0.5161], ["Ga", 0.3333, 0.6667, 0.5161], ["Ga", 0.3333, 0.1667, 0.5161], ["Ga", 0.5, 0.5, 0.5161], ["Ga", 0.6667, 0.8333, 0.5161], ["Ga", 0.5, 0.0, 0.5161], ["Ga", 0.6667, 0.3333, 0.5161], ["Ga", 0.8333, 0.6667, 0.5161], ["Ga", 0.8333, 0.1667, 0.5161], ["N", 0.1667, 0.6667, 0.5016], ["N", 0.3333, 1.0, 0.5016], ["N", 0.1667, 0.1667, 0.5016], ["N", 0.3333, 0.5, 0.5016], ["N", 0.5, 0.8333, 0.5016], ["N", 0.5, 0.3333, 0.5016], ["N", 0.6667, 0.6667, 0.5016], ["N", 0.8333, 1.0, 0.5016], ["N", 0.6667, 0.1667, 0.5016], ["N", 0.8333, 0.5, 0.5016], ["N", 0.0, 0.8333, 0.5016], ["N", 1.0, 0.3333, 0.5016], ["Ga", 0.1667, 0.6667, 0.4574], ["Ga", 0.3333, 1.0, 0.4574], ["Ga", 0.1667, 0.1667, 0.4574], ["Ga", 0.3333, 0.5, 0.4574], ["Ga", 0.5, 0.8333, 0.4574], ["Ga", 0.5, 0.3333, 0.4574], ["Ga", 0.6667, 0.6667, 0.4574], ["Ga", 0.8333, 1.0, 0.4574], ["Ga", 0.6667, 0.1667, 0.4574], ["Ga", 0.8333, 0.5, 0.4574], ["Ga", 0.0, 0.8333, 0.4574], ["Ga", 1.0, 0.3333, 0.4574], ["N", 0.0, 0.5, 0.443], ["N", 0.1667, 0.8333, 0.443], ["N", 0.0, 0.0, 0.443], ["N", 0.1667, 0.3333, 0.443], ["N", 0.3333, 0.6667, 0.443], ["N", 0.3333, 0.1667, 0.443], ["N", 0.5, 0.5, 0.443], ["N", 0.6667, 0.8333, 0.443], ["N", 0.5, 0.0, 0.443], ["N", 0.6667, 0.3333, 0.443], ["N", 0.8333, 0.6667, 0.443], ["N", 0.8333, 0.1667, 0.443], ["Ga", 0.0, 0.5, 0.3988], ["Ga", 0.1667, 0.8333, 0.3988], ["Ga", 0.0, 0.0, 0.3988], ["Ga", 0.1667, 0.3333, 0.3988], ["Ga", 0.3333, 0.6667, 0.3988], ["Ga", 0.3333, 0.1667, 0.3988], ["Ga", 0.5, 0.5, 0.3988], ["Ga", 0.6667, 0.8333, 0.3988], ["Ga", 0.5, 0.0, 0.3988], ["Ga", 0.6667, 0.3333, 0.3988], ["Ga", 0.8333, 0.6667, 0.3988], ["Ga", 0.8333, 0.1667, 0.3988], ["N", 0.1667, 0.6667, 0.3844], ["N", 0.3333, 1.0, 0.3844], ["N", 0.1667, 0.1667, 0.3844], ["N", 0.3333, 0.5, 0.3844], ["N", 0.5, 0.8333, 0.3844], ["N", 0.5, 0.3333, 0.3844], ["N", 0.6667, 0.6667, 0.3844], ["N", 0.8333, 1.0, 0.3844], ["N", 0.6667, 0.1667, 0.3844], ["N", 0.8333, 0.5, 0.3844], ["N", 0.0, 0.8333, 0.3844], ["N", 1.0, 0.3333, 0.3844], ["H", 0.3333, 1.0, 0.3614], ["H", 0.1667, 0.1667, 0.3614], ["H", 0.3333, 0.5, 0.3614], ["H", 0.5, 0.8333, 0.3614], ["H", 0.6667, 0.6667, 0.3614], ["H", 0.6667, 0.1667, 0.3614], ["H", 0.8333, 0.5, 0.3614], ["H", 0.0, 0.8333, 0.3614], ["H", 1.0, 0.3333, 0.3614], ["Ga", 0.0068, 0.5058, 0.9997], ["Ga", 0.1727, 0.8381, 0.9993], ["Ga", 0.009, 0.0063, 0.0001], ["Ga", 0.1721, 0.3388, 0.0009], ["Ga", 0.3394, 0.6702, 0.9996], ["Ga", 0.3413, 0.1711, 0.9988], ["Ga", 0.5077, 0.5056, 0.0002], ["Ga", 0.674, 0.837, 0.0017], ["Ga", 0.506, 0.0047, 1.0], ["Ga", 0.6703, 0.3381, 0.0013], ["Ga", 0.8409, 0.6713, 0.9999], ["Ga", 0.8416, 0.1702, 0.0012], ["N", 0.1735, 0.6719, 0.0139], ["N", 0.3396, 0.0037, 0.014], ["N", 0.1753, 0.1732, 0.0144], ["N", 0.3386, 0.5055, 0.0146], ["N", 0.505, 0.8378, 0.014], ["N", 0.5048, 0.3365, 0.0152], ["N", 0.6735, 0.6717, 0.0155], ["N", 0.8406, 0.0043, 0.0151], ["N", 0.6725, 0.1701, 0.014], ["N", 0.8391, 0.5019, 0.0148], ["N", 0.009, 0.8396, 0.0147], ["N", 0.0056, 0.3383, 0.0147], ["Ga", 0.1675, 0.6675, 0.0582], ["Ga", 0.3338, 0.0006, 0.0582], ["Ga", 0.1681, 0.1675, 0.0583], ["Ga", 0.3342, 0.5009, 0.0585], ["Ga", 0.5003, 0.8337, 0.0584], ["Ga", 0.5001, 0.3335, 0.0587], ["Ga", 0.6676, 0.6669, 0.0588], ["Ga", 0.8346, 0.0004, 0.0589], ["Ga", 0.6672, 0.1671, 0.0585], ["Ga", 0.8342, 0.5004, 0.0585], ["Ga", 0.0012, 0.8341, 0.0584], ["Ga", 0.001, 0.3344, 0.0587], ["N", 0.0, 0.5, 0.0731], ["N", 0.1667, 0.8333, 0.0731], ["N", 0.0, 0.0, 0.0731], ["N", 0.1667, 0.3333, 0.0731], ["N", 0.3333, 0.6667, 0.0731], ["N", 0.3333, 0.1667, 0.0731], ["N", 0.5, 0.5, 0.0731], ["N", 0.6667, 0.8333, 0.0731], ["N", 0.5, 0.0, 0.0731], ["N", 0.6667, 0.3333, 0.0731], ["N", 0.8333, 0.6667, 0.0731], ["N", 0.8333, 0.1667, 0.0731], ["Ga", 0.0, 0.5, 0.1172], ["Ga", 0.1667, 0.8333, 0.1172], ["Ga", 0.0, 0.0, 0.1172], ["Ga", 0.1667, 0.3333, 0.1172], ["Ga", 0.3333, 0.6667, 0.1172], ["Ga", 0.3333, 0.1667, 0.1172], ["Ga", 0.5, 0.5, 0.1172], ["Ga", 0.6667, 0.8333, 0.1172], ["Ga", 0.5, 0.0, 0.1172], ["Ga", 0.6667, 0.3333, 0.1172], ["Ga", 0.8333, 0.6667, 0.1172], ["Ga", 0.8333, 0.1667, 0.1172], ["N", 0.1667, 0.6667, 0.1317], ["N", 0.3333, 1.0, 0.1317], ["N", 0.1667, 0.1667, 0.1317], ["N", 0.3333, 0.5, 0.1317], ["N", 0.5, 0.8333, 0.1317], ["N", 0.5, 0.3333, 0.1317], ["N", 0.6667, 0.6667, 0.1317], ["N", 0.8333, 1.0, 0.1317], ["N", 0.6667, 0.1667, 0.1317], ["N", 0.8333, 0.5, 0.1317], ["N", 0.0, 0.8333, 0.1317], ["N", 1.0, 0.3333, 0.1317], ["Ga", 0.1667, 0.6667, 0.1759], ["Ga", 0.3333, 1.0, 0.1759], ["Ga", 0.1667, 0.1667, 0.1759], ["Ga", 0.3333, 0.5, 0.1759], ["Ga", 0.5, 0.8333, 0.1759], ["Ga", 0.5, 0.3333, 0.1759], ["Ga", 0.6667, 0.6667, 0.1759], ["Ga", 0.8333, 1.0, 0.1759], ["Ga", 0.6667, 0.1667, 0.1759], ["Ga", 0.8333, 0.5, 0.1759], ["Ga", 0.0, 0.8333, 0.1759], ["Ga", 1.0, 0.3333, 0.1759], ["N", 0.0, 0.5, 0.1903], ["N", 0.1667, 0.8333, 0.1903], ["N", 0.0, 0.0, 0.1903], ["N", 0.1667, 0.3333, 0.1903], ["N", 0.3333, 0.6667, 0.1903], ["N", 0.3333, 0.1667, 0.1903], ["N", 0.5, 0.5, 0.1903], ["N", 0.6667, 0.8333, 0.1903], ["N", 0.5, 0.0, 0.1903], ["N", 0.6667, 0.3333, 0.1903], ["N", 0.8333, 0.6667, 0.1903], ["N", 0.8333, 0.1667, 0.1903], ["Ga", 0.0, 0.5, 0.2345], ["Ga", 0.1667, 0.8333, 0.2345], ["Ga", 0.0, 0.0, 0.2345], ["Ga", 0.1667, 0.3333, 0.2345], ["Ga", 0.3333, 0.6667, 0.2345], ["Ga", 0.3333, 0.1667, 0.2345], ["Ga", 0.5, 0.5, 0.2345], ["Ga", 0.6667, 0.8333, 0.2345], ["Ga", 0.5, 0.0, 0.2345], ["Ga", 0.6667, 0.3333, 0.2345], ["Ga", 0.8333, 0.6667, 0.2345], ["Ga", 0.8333, 0.1667, 0.2345], ["N", 0.1667, 0.6667, 0.2489], ["N", 0.3333, 1.0, 0.2489], ["N", 0.1667, 0.1667, 0.2489], ["N", 0.3333, 0.5, 0.2489], ["N", 0.5, 0.8333, 0.2489], ["N", 0.5, 0.3333, 0.2489], ["N", 0.6667, 0.6667, 0.2489], ["N", 0.8333, 1.0, 0.2489], ["N", 0.6667, 0.1667, 0.2489], ["N", 0.8333, 0.5, 0.2489], ["N", 0.0, 0.8333, 0.2489], ["N", 1.0, 0.3333, 0.2489], ["H", 0.3333, 1.0, 0.272], ["H", 0.1667, 0.1667, 0.272], ["H", 0.3333, 0.5, 0.272], ["H", 0.5, 0.8333, 0.272], ["H", 0.6667, 0.6667, 0.272], ["H", 0.6667, 0.1667, 0.272], ["H", 0.8333, 0.5, 0.272], ["H", 0.0, 0.8333, 0.272], ["H", 1.0, 0.3333, 0.272], ["O", 0.6427, 0.5177, 0.8462], ["Mg", 0.4791, 0.3088, 0.6974], ["O", 0.9873, 0.6462, 0.7214], ["N", 0.6668, 0.6626, 0.9058], ["O", 0.7063, 0.1866, 0.9123], ["Hf", 0.6907, 0.5291, 0.9347], ["O", 0.0198, 0.1324, 0.8606], ["Hf", 0.5114, 0.1842, 0.9288], ["N", 0.1371, 0.9544, 0.7275], ["O", 0.0062, 0.8538, 0.9107], ["Hf", 0.8081, 0.491, 0.704], ["O", 0.8475, 0.9976, 0.9102], ["O", 0.1758, 0.3462, 0.9583], ["N", 0.2672, 0.9371, 0.7863], ["Hf", 0.5087, 0.3462, 0.818], ["Hf", 0.0856, 0.3025, 0.7641], ["Mg", 0.8223, 0.5562, 0.863], ["N", 0.354, 0.1725, 0.9558], ["O", 0.6471, 0.9795, 0.7232], ["Hf", 0.3447, 0.834, 0.8071], ["O", 0.0151, 0.5071, 0.9578], ["N", 0.8925, 0.7509, 0.8443], ["Mg", 0.7598, 0.2814, 0.7675], ["Mg", 0.5241, 0.6837, 0.937], ["O", 0.9545, 0.3685, 0.7763], ["O", 0.1547, 0.8219, 0.6736], ["Hf", 0.8486, 0.3231, 0.8771], ["Mg", 0.9915, 0.8232, 0.6952], ["Hf", 0.3402, 0.3398, 0.9372], ["O", 0.6541, 0.8238, 0.6745], ["Mg", 0.6269, 0.1411, 0.702], ["O", 0.1415, 0.9816, 0.8575], ["Mg", 0.3247, 0.9977, 0.8624], ["O", 0.4691, 0.7864, 0.7821], ["Hf", 0.1552, 0.1431, 0.7075], ["O", 0.3313, 0.3337, 0.7205], ["O", 0.7686, 0.9086, 0.8456], ["O", 0.6553, 0.3333, 0.6755], ["Mg", 0.8541, 0.8443, 0.9388], ["O", 0.4999, 0.5026, 0.6745], ["O", 0.3575, 0.3698, 0.847], ["O", 0.8059, 0.3195, 0.7223], ["O", 0.6455, 0.4975, 0.7258], ["O", 0.8181, 0.1598, 0.6742], ["O", 0.5249, 0.8529, 0.9088], ["O", 0.6652, 0.3233, 0.8005], ["Mg", 0.3189, 0.984, 0.6973], ["Mg", 0.1688, 0.5046, 0.9331], ["Hf", 0.176, 0.3221, 0.8709], ["O", 0.4177, 0.2922, 0.7779], ["Mg", 0.1677, 0.0071, 0.9343], ["O", 0.1426, 0.4584, 0.7253], ["Mg", 0.3113, 0.6383, 0.7529], ["O", 0.3057, 0.1523, 0.6754], ["Hf", 0.6201, 0.1552, 0.8283], ["O", 0.5194, 0.6719, 0.8477], ["O", 0.5054, 0.3489, 0.9078], ["O", 0.4949, 0.948, 0.8423], ["O", 0.0818, 0.2869, 0.8112], ["O", 0.9779, 0.4884, 0.6742], ["O", 0.96, 0.4953, 0.8506], ["O", 0.5455, 0.5474, 0.797], ["Hf", 0.6477, 0.672, 0.7026], ["Hf", 0.9185, 0.1012, 0.8204], ["O", 0.3365, 0.4814, 0.9037], ["O", 0.0164, 0.0175, 0.9588], ["Mg", 0.1541, 0.6584, 0.6937], ["O", 0.8094, 0.1811, 0.8439], ["O", 0.4811, 0.9836, 0.6755], ["O", 0.6692, 0.3343, 0.9582], ["O", 0.3491, 0.6799, 0.9566], ["Hf", 0.9613, 0.942, 0.7616], ["O", 0.8256, 0.8426, 0.7236], ["Mg", 0.3609, 0.5242, 0.8188], ["O", 0.6766, 0.3059, 0.8611], ["Mg", 0.0567, 0.472, 0.8127], ["O", 0.5156, 0.0104, 0.9564], ["N", 0.5109, 0.5074, 0.9582], ["O", 0.2878, 0.4661, 0.7752], ["Mg", 0.8453, 0.3479, 0.9418], ["N", 0.4833, 0.6416, 0.7276], ["O", 0.6474, 0.083, 0.7868], ["Hf", 0.7078, 0.719, 0.8233], ["O", 0.1475, 0.3238, 0.674], ["O", 0.2086, 0.506, 0.8465], ["O", 0.4634, 0.1466, 0.7232], ["O", 0.995, 0.9998, 0.676], ["O", 0.9839, 0.169, 0.7203], ["Mg", 0.0157, 0.1743, 0.9338], ["O", 0.4348, 0.1534, 0.8347], ["Hf", 0.5157, 0.5275, 0.8783], ["Mg", 0.8152, 0.9958, 0.6971], ["Mg", 0.1496, 0.6244, 0.8667], ["O", 0.1909, 0.8443, 0.9566], ["O", 0.8408, 0.489, 0.9074], ["O", 0.6807, 0.8516, 0.9596], ["Mg", 0.0109, 0.6753, 0.9331], ["O", 0.7494, 0.8219, 0.7837], ["O", 0.3168, 0.6509, 0.6746], ["O", 0.1821, 0.1995, 0.9081], ["Hf", 0.982, 0.3253, 0.6978], ["O", 0.1834, 0.6759, 0.9089], ["O", 0.8176, 0.6543, 0.6758], ["Mg", 0.321, 0.488, 0.6954], ["O", 0.183, 0.6587, 0.7857], ["N", 0.8487, 0.6722, 0.9585], ["O", 0.2106, 0.7937, 0.8426], ["Hf", 0.6983, 0.0113, 0.9319], ["O", 0.2919, 0.7823, 0.7258], ["O", 0.978, 0.7755, 0.778], ["O", 0.3659, 0.0074, 0.906], ["O", 0.8496, 0.1748, 0.9588], ["O", 0.0288, 0.346, 0.9018], ["O", 0.1383, 0.1463, 0.7566], ["Hf", 0.6572, 0.9293, 0.7655], ["Mg", 0.584, 0.8592, 0.8651], ["Hf", 0.0782, 0.8589, 0.8203], ["O", 0.8796, 0.0797, 0.7734], ["Hf", 0.9525, 0.9238, 0.8746], ["O", 0.0174, 0.9958, 0.807], ["Mg", 0.3295, 0.111, 0.7584], ["Hf", 0.1398, 0.7881, 0.7528], ["Mg", 0.4731, 0.8195, 0.699], ["Hf", 0.3416, 0.8347, 0.9305], ["Hf", 0.4605, 0.47, 0.7554]]}, "definitions": "The barrier for holes is the channel's valence edge less the insulator's, and that for electrons is the insulator's conduction edge less the channel's. By our own rule, the glass's valence edge passes over one filled level for every 20 anions, which in oxides usually puts it 0.2 to 0.7 eV under the highest, and with nitrogen can put it further. Its conduction edge passes over up to as many empty levels that are spread over fewer than ten atoms.", "run_times": ["r²SCAN and HSE06 on the channel's crystal (4 atoms): 11 s on 16 vCPUs (Intel Xeon).", "melt, quench and vibrations of the glass with PET-MAD, 6 runs (112 atoms): 1,973 to 2,738 s each on 4 vCPUs (AMD EPYC).", "r²SCAN relaxation of the glass in the DFT code, 6 runs (112 atoms): 167 to 360 s each on 16 vCPUs (AMD EPYC, Intel Xeon).", "levels of the glass in the DFT code, once with HSE06 and twice with dielectric-dependent PBE0, 6 runs (112 atoms): 385 to 897 s each on 16 vCPUs (AMD EPYC, Intel Xeon).", "melt and quench of the insulator on the channel with PET-MAD, 10 runs (293 atoms): 694 to 1,931 s each on 16 vCPUs (AMD EPYC, Intel Xeon).", "r²SCAN relaxation of the stack in the DFT code, 10 runs (383 atoms): 465 to 1,426 s each on 16 vCPUs (Intel Xeon)."]}